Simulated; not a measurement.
{"material": "amorphous SiO₂/largely crystalline HfO₂ with an oxide layer of 75% Li and 25% Pr", "family": "dipole layers between amorphous silica and largely crystalline hafnia", "design": {"dopant": "Pr", "codopant": "Li", "share": 75}, "added_cations_1e14_per_cm2": {"Li": 5.44, "Pr": 1.81}, "method": "Learned potentials made this structure. NEP89 quenched the two films, and PET-MAD relaxed them, and then, with every mass set to 25 u, melted the middle of the stack at 5000 K, held it at 3200 K for 4.5 ps, cooled it to 1400 K in 9 ps and then to 100 K, and relaxed it. r²SCAN in our DFT code at 500 eV (PAW, Γ point, dipole correction) then relaxed it for up to 12 steps, towards 0.12 eV/Å. Atoms tagged 0 stayed where the potentials put them, and those tagged 2 moved as one body. The undoped stacks' and crystalline oxides' values were calculated beforehand in our DFT code, with the same PAW files. A threshold shift is the vacuum step of a blank, which is the same stack with a layer of HfO₂, less this stack's. The learned potential is poor for open 4f shells, so it melted La in place of Pr, and only the DFT relaxation tells the two apart. There Pr is trivalent, with its 4f electrons held in the core, so their levels are left out of the gap.", "check_against_measurements": "This method missed its check: for six elements, differences between mean shifts were 0.32 V off, where 0.25 was allowed and predicting no change gives 0.44. That supports a large change's direction, and not its size. The other quantities are unchecked. No measured shift was compared for Li. No measured shift was compared for Pr.", "limits": "There is no silicon channel, gate metal or fixed charge, and the layer was put at the interface by hand. The potentials have no explicit long-range electrostatics. PET-MAD's energies favour large dipoles more than r²SCAN's do, so it probably exaggerates differences between layers. The slab's free faces can set its gap. The melt's height is fixed by an assumed volume for each oxide, which the added thickness mostly repeats.", "note": "This is one small glass. Its step scatters from glass to glass by 0.6 to 1.2 V, depending on the layer, so only the mean of many is a prediction. A state's shares are as our DFT code divides it among the atoms, and another division would give other shares.", "caution": "Some of these results are doubtful; see the notes after them.", "zero_of_the_shifts": "The blank only adds HfO₂ to HfO₂, which should shift nothing, yet its vacuum step lies 0.26 ± 0.05 V from that of the stack with no layer, for an unknown cause. So the zero of these shifts is unsure by about that much, and those from the blank were mostly more negative than the measured ones.", "threshold_shift_of_all_cells_V": {"mean": -0.906, "standard_error": 0.068, "cells": 128, "mean_from_the_stack_with_no_layer": -0.641}, "r2SCAN": {"vacuum_step_hafnia_less_silica_eV": -0.652, "slab_gap_eV": 4.367, "highest_filled_state_shares": {"O": 0.92, "Si": 0.01, "Hf": 0.04, "Li": 0.02, "Pr": 0.0}, "lowest_empty_state_shares": {"O": 0.48, "Si": 0.04, "Hf": 0.4, "Li": 0.04, "Pr": 0.05}, "threshold_shift_V": -0.737, "largest_force_left_eV_per_angstrom": 0.063, "dopants": {"Li": {"effective_coordination_number": 2.94, "oxygen_bond_angstrom": 1.912, "share_of_its_oxygens_on_Si": 0.47, "share_of_its_oxygens_on_Hf": 0.53}, "Pr": {"effective_coordination_number": 5.32, "oxygen_bond_angstrom": 2.395, "share_of_its_oxygens_on_Si": 0.4, "share_of_its_oxygens_on_Hf": 0.6}}, "Si_O_Si_bridges": 45, "oxygens_on_one_Si": 6, "O_O_bonds": 0}, "structure_from_the_learned_potentials": {"cell_angstrom": [10.5, 10.5, 28.0], "elements": "O O O Si O O Si Si O O O O O O Si O O Si Si O O O Si O O Si Si Si Si O O O Si Si O O O O O O O O O Si O Si O O O O O O Si Si Si O Si O Si O Si O O Si O Si Si O O O O O O O Hf O O O Hf O O O Hf O O O O Hf Hf Hf O Hf Hf Hf O Hf Hf O Hf O Hf Hf O O O Hf Hf O O O O O Hf O O O Hf O O O Hf Hf O Hf O Hf Hf O O O O O O O O O Hf O O O O O O O Li Li Pr Li O O Li Pr Li O Li O O O", "tags": "00101011101100111000011000001111010101111000110011001100011111110000110021212221121112122211212111211121221221111212221222212111111222112222121211111111111111", "positions_angstrom": [[1.993, 1.491, 8.943], [4.124, 2.274, 7.546], [4.163, 8.076, 12.688], [9.264, 4.665, 6.022], [8.655, 8.827, 10.005], [5.684, 2.677, 5.515], [4.871, 9.865, 9.56], [3.816, 4.0, 11.34], [8.287, 0.836, 10.483], [8.797, 4.752, 7.576], [7.258, 8.675, 12.201], [0.921, 8.016, 10.337], [2.145, 7.383, 8.006], [10.11, 0.345, 8.698], [6.391, 5.231, 10.706], [9.876, 8.175, 12.528], [3.408, 3.503, 9.857], [0.971, 0.713, 7.935], [4.201, 2.12, 5.94], [4.209, 0.537, 5.578], [8.827, 8.846, 6.031], [4.751, 2.776, 11.971], [8.714, 10.295, 9.292], [0.707, 1.694, 6.653], [6.186, 9.282, 6.011], [2.077, 8.446, 6.773], [9.853, 7.606, 6.341], [4.667, 9.713, 6.399], [5.162, 1.228, 11.785], [2.924, 4.349, 12.618], [7.004, 4.428, 12.001], [6.575, 4.454, 9.296], [0.854, 7.152, 8.971], [8.459, 4.196, 12.69], [7.365, 2.613, 7.645], [4.828, 5.281, 11.084], [4.688, 10.034, 7.987], [3.566, 9.357, 10.363], [0.54, 5.614, 9.583], [1.833, 9.377, 12.344], [4.114, 0.237, 12.544], [10.065, 7.369, 7.967], [2.804, 2.816, 5.367], [7.881, 3.848, 8.563], [5.267, 0.808, 10.224], [8.184, 1.137, 12.083], [1.689, 9.894, 7.378], [1.978, 3.761, 7.644], [9.648, 5.011, 11.9], [7.202, 6.61, 10.575], [3.549, 8.567, 6.098], [7.71, 10.076, 8.035], [3.433, 9.308, 11.999], [10.355, 4.392, 10.447], [2.926, 2.761, 8.513], [8.186, 3.61, 5.348], [1.425, 3.113, 6.259], [6.026, 8.785, 9.854], [8.59, 8.927, 13.189], [8.917, 0.034, 13.004], [7.291, 8.213, 10.646], [8.821, 2.575, 12.55], [6.612, 1.147, 12.504], [0.914, 8.05, 11.989], [9.304, 6.249, 5.605], [7.235, 2.443, 6.023], [7.643, 9.903, 6.424], [7.726, 0.898, 5.732], [9.011, 3.684, 9.751], [0.815, 3.289, 11.047], [0.268, 4.088, 5.688], [0.856, 7.983, 5.79], [8.287, 4.895, 22.599], [9.31, 6.689, 16.911], [1.742, 3.142, 22.223], [9.588, 3.196, 16.917], [8.284, 1.395, 22.595], [0.271, 10.143, 20.838], [9.657, 8.392, 21.124], [4.147, 1.397, 19.043], [6.904, 8.381, 18.703], [0.269, 3.144, 20.836], [5.383, 8.436, 17.116], [8.163, 8.356, 14.578], [0.797, 4.886, 15.014], [2.994, 10.15, 20.64], [1.364, 6.857, 16.869], [1.743, 10.143, 22.225], [1.743, 6.641, 22.219], [6.994, 6.642, 22.227], [4.21, 3.09, 17.042], [2.937, 3.176, 18.572], [4.409, 8.395, 21.121], [2.738, 10.172, 18.486], [3.037, 8.395, 22.591], [7.991, 10.138, 18.512], [7.934, 6.6, 18.499], [6.587, 6.703, 16.831], [6.99, 3.142, 22.224], [1.596, 8.415, 18.855], [8.155, 3.158, 18.484], [0.132, 5.083, 16.872], [0.594, 1.394, 22.651], [5.11, 4.97, 14.988], [3.037, 4.892, 22.59], [9.657, 1.393, 21.124], [0.15, 1.232, 16.951], [5.846, 8.396, 22.652], [5.519, 3.142, 20.833], [1.431, 9.944, 16.828], [6.89, 1.427, 18.865], [1.682, 1.566, 18.258], [5.51, 1.419, 17.437], [2.996, 6.644, 20.635], [9.418, 1.404, 18.904], [5.522, 6.644, 20.837], [4.404, 1.392, 21.124], [0.596, 4.896, 22.649], [1.644, 4.693, 18.17], [8.245, 10.143, 20.64], [6.992, 10.143, 22.223], [9.655, 4.893, 21.124], [8.287, 8.393, 22.597], [5.394, 4.9, 16.963], [0.596, 8.39, 22.65], [2.739, 6.626, 18.471], [0.155, 8.416, 17.42], [6.566, 10.204, 16.969], [9.393, 10.092, 16.999], [9.397, 4.924, 18.928], [6.871, 4.834, 18.524], [8.244, 6.643, 20.641], [0.272, 6.642, 20.83], [5.845, 4.893, 22.648], [6.808, 2.956, 16.77], [4.012, 6.462, 16.964], [4.408, 4.893, 21.119], [5.843, 1.392, 22.65], [2.99, 3.138, 20.636], [3.036, 1.394, 22.599], [4.102, 4.914, 18.993], [8.241, 3.146, 20.639], [9.399, 8.378, 18.998], [5.523, 10.144, 20.831], [5.569, 4.001, 13.509], [7.921, 6.798, 15.451], [0.991, 3.16, 13.412], [10.4, 6.111, 13.6], [1.478, 6.82, 12.835], [8.476, 4.597, 14.218], [5.704, 8.62, 13.749], [3.357, 6.473, 14.366], [8.207, 3.296, 15.528], [0.732, 1.754, 15.18], [3.175, 9.81, 15.51], [4.11, 8.394, 18.806], [4.076, 10.385, 17.019], [4.575, 8.408, 15.289]]}, "structure_after_r2SCAN": {"cell_angstrom": [10.5, 10.5, 28.0], "elements": "O O O Si O O Si Si O O O O O O Si O O Si Si O O O Si O O Si Si Si Si O O O Si Si O O O O O O O O O Si O Si O O O O O O Si Si Si O Si O Si O Si O O Si O Si Si O O O O O O O Hf O O O Hf O O O Hf O O O O Hf Hf Hf O Hf Hf Hf O Hf Hf O Hf O Hf Hf O O O Hf Hf O O O O O Hf O O O Hf O O O Hf Hf O Hf O Hf Hf O O O O O O O O O Hf O O O O O O O Li Li Pr Li O O Li Pr Li O Li O O O", "tags": "00101011101100111000011000001111010101111000110011001100011111110000110021212221121112122211212111211121221221111212221222212111111222112222121211111111111111", "positions_angstrom": [[1.993, 1.491, 8.943], [4.124, 2.274, 7.546], [4.131, 7.976, 12.365], [9.264, 4.665, 6.022], [8.651, 8.819, 9.95], [5.684, 2.677, 5.515], [4.898, 9.866, 9.536], [3.863, 4.049, 11.255], [8.329, 0.828, 10.524], [8.797, 4.752, 7.576], [7.224, 8.805, 12.111], [0.919, 8.029, 10.317], [2.145, 7.383, 8.006], [10.11, 0.345, 8.698], [6.46, 5.242, 10.662], [9.847, 8.355, 12.409], [3.494, 3.553, 9.776], [0.971, 0.713, 7.935], [4.201, 2.12, 5.94], [4.209, 0.537, 5.578], [8.827, 8.846, 6.031], [4.65, 2.742, 11.923], [8.718, 10.305, 9.292], [0.707, 1.694, 6.653], [6.186, 9.282, 6.011], [2.077, 8.446, 6.773], [9.853, 7.606, 6.341], [4.667, 9.713, 6.399], [5.186, 1.227, 11.748], [2.873, 4.466, 12.411], [7.116, 4.314, 11.836], [6.585, 4.541, 9.213], [0.854, 7.152, 8.971], [8.556, 4.218, 12.584], [7.365, 2.613, 7.645], [4.913, 5.292, 11.067], [4.688, 10.034, 7.987], [3.516, 9.477, 10.249], [0.565, 5.603, 9.513], [1.851, 9.443, 12.278], [4.202, 0.163, 12.493], [10.065, 7.369, 7.967], [2.804, 2.816, 5.367], [7.881, 3.848, 8.563], [5.381, 0.781, 10.208], [8.201, 1.176, 12.111], [1.689, 9.894, 7.378], [1.978, 3.761, 7.644], [9.769, 4.967, 11.791], [7.275, 6.621, 10.637], [3.549, 8.567, 6.098], [7.71, 10.076, 8.035], [3.425, 9.297, 11.867], [10.395, 4.355, 10.324], [2.926, 2.761, 8.513], [8.186, 3.61, 5.348], [1.425, 3.113, 6.259], [5.99, 8.711, 9.801], [8.544, 8.958, 13.153], [8.815, 0.084, 13.114], [7.29, 8.229, 10.599], [8.925, 2.584, 12.588], [6.624, 1.342, 12.494], [0.888, 8.134, 11.963], [9.304, 6.249, 5.605], [7.235, 2.443, 6.023], [7.643, 9.903, 6.424], [7.726, 0.898, 5.732], [8.996, 3.656, 9.73], [0.852, 3.192, 10.771], [0.268, 4.088, 5.688], [0.856, 7.983, 5.79], [8.512, 4.71, 22.045], [9.517, 6.503, 16.4], [1.967, 2.957, 21.669], [9.789, 2.959, 16.406], [8.509, 1.21, 22.041], [0.496, 9.958, 20.284], [9.882, 8.207, 20.57], [4.378, 1.225, 18.503], [7.124, 8.211, 18.188], [0.494, 2.959, 20.282], [5.613, 8.266, 16.604], [8.087, 8.222, 14.441], [0.865, 4.606, 14.595], [3.219, 9.965, 20.086], [1.58, 6.638, 16.307], [1.968, 9.958, 21.671], [1.968, 6.456, 21.665], [7.219, 6.457, 21.673], [4.382, 2.885, 16.481], [3.144, 2.967, 18.03], [4.634, 8.21, 20.567], [2.966, 9.972, 17.95], [3.262, 8.21, 22.037], [8.212, 9.955, 17.965], [8.136, 6.432, 17.968], [6.757, 6.5, 16.366], [7.215, 2.957, 21.67], [1.807, 8.198, 18.32], [8.342, 2.953, 17.95], [0.288, 4.873, 16.464], [0.819, 1.209, 22.097], [5.22, 4.824, 14.543], [3.262, 4.707, 22.036], [9.882, 1.208, 20.57], [0.37, 1.009, 16.464], [6.071, 8.211, 22.098], [5.744, 2.957, 20.279], [1.66, 9.726, 16.319], [7.109, 1.255, 18.319], [1.899, 1.363, 17.756], [5.712, 1.242, 16.896], [3.221, 6.459, 20.081], [9.635, 1.194, 18.376], [5.747, 6.459, 20.283], [4.629, 1.207, 20.57], [0.821, 4.71, 22.095], [1.866, 4.511, 17.678], [8.47, 9.958, 20.086], [7.217, 9.958, 21.67], [9.88, 4.708, 20.57], [8.512, 8.208, 22.043], [5.584, 4.709, 16.49], [0.821, 8.205, 22.096], [2.934, 6.428, 17.949], [0.374, 8.208, 16.882], [6.776, 10.035, 16.45], [9.614, 9.883, 16.456], [9.63, 4.728, 18.377], [7.109, 4.636, 18.021], [8.469, 6.458, 20.087], [0.496, 6.457, 20.276], [6.07, 4.708, 22.094], [6.988, 2.797, 16.228], [4.207, 6.29, 16.474], [4.633, 4.708, 20.565], [6.068, 1.207, 22.096], [3.215, 2.953, 20.082], [3.261, 1.209, 22.045], [4.34, 4.704, 18.436], [8.466, 2.961, 20.086], [9.617, 8.191, 18.454], [5.748, 9.959, 20.277], [5.803, 3.697, 13.306], [8.042, 6.476, 14.959], [1.177, 2.954, 13.079], [10.537, 5.906, 13.456], [1.418, 6.921, 12.833], [8.489, 4.741, 14.069], [5.706, 8.446, 13.354], [3.421, 6.346, 14.097], [8.421, 3.124, 15.068], [1.025, 1.442, 14.718], [3.302, 9.716, 15.02], [4.332, 8.233, 18.276], [4.282, 10.247, 16.488], [4.685, 8.259, 14.86]]}, "notes_on_the_results": {"known_limit": "Where our DFT code holds a lanthanide's 4f shell in the core, it uses pslibrary's PAW files with an added f projector. That projector was set by agreement with VASP, so a repeat in VASP isn't wholly independent. "}, "run_times": ["melt and quench of 2 cells with the learned potential PET-MAD, 64 runs (158 atoms): 2,025 to 6,160 s each on 4 vCPUs (AMD EPYC, Intel Xeon).", "r²SCAN relaxation in our DFT code, 128 runs (158 atoms): 114 to 981 s each on 16 vCPUs (AMD EPYC, Intel Xeon).", "HSE06 single point in our DFT code, 4 runs (158 atoms): 711 to 928 s each on 16 vCPUs (Intel Xeon)."]}